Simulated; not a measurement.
{"material": "amorphous Ge₃₆S₃₆Te₂₈", "family": "selector and phase-change alloys", "design": {"base": "Te", "second": "Ge", "second_percent": 36, "third": "S", "third_percent": 36, "fourth": null, "fourth_percent": 0}, "nominal_atomic_percent": {"Ge": 36.0, "S": 36.0, "Te": 28.0}, "method": "One cell of this glass, which learned potentials quenched from the melt and DFT then relaxed. One cell's values scatter about the glass's. The melts were cooled under a load, which was chosen to bring six trial glasses near their measured densities. So fast a quench leaves more disorder than a real glass has, and the composition may really crystallise or unmix. VASP then calculated the cells in r²SCAN+rVV10 at one k-point, without spin. A cell counts as relaxed if no force is over 0.15 eV/Å. A learned potential proposes how the ions follow a strain or a field, and directions in which it slides are pinned. That can leave one cell's modulus a fifth too high. The moduli are Voigt's averages, an upper bound. Neighbours are counted within 0.4 Å of the sum of their covalent radii but not across four-membered rings, and their means are over the atoms. The mean bond length averages each kind of bond's median. The formation energy is from the elements' crystals and molecules, whose runs had their own cutoff and k-meshes, with no correction. The electrons' responses are plain r²SCAN's. The spectrum is of independent electrons on a finer mesh, with the empty bands raised by HSE06's shift. Tauc's line is fitted where α is 100,000 to 400,000 per cm. The index is at 1550 nm, from that spectrum alone. The index leaves out the defects' absorption, below the Tauc gap or under 0.25 eV in r²SCAN. A nearly gapless cell's index can be a fifth from the others'.", "check_against_measurements": {"summary": "Against measurements on chalcogenide films and glasses, this method's mean error, and its root-mean-square error in a change, were: density 3% low and 4% (32 cases, and 1 with no value); Young's modulus 14% low and 20% (32 cases); index 7% high and 11% (18 cases); dielectric constant κ 4% high and 24% (8 cases, and 2 with no value); Tauc gap 22% low and 29% (27 cases). Over amorphous materials of all sorts, they were 1% high and 2% for 50 bond lengths, and 1% high and 13% for 53 coordination numbers. Between like materials the Tauc gap did no better than predicting no change. There were too few cases to judge dielectric constant κ. No formation energy or thermal conductivity was compared.", "properties": {"density": {"bar": "met", "least_change_taken_as_resolved": "10%"}, "Young's modulus": {"bar": "missed, with an error in a change of 20%, against a bar of 13% and 44% for predicting no change", "least_change_taken_as_resolved": "22%"}, "refractive index": {"bar": "missed, with an error in a change of 11%, against a bar of 3.5% and 22% for predicting no change", "least_change_taken_as_resolved": "13%"}, "mean bond length": {"bar": "missed, with an error in a change of 2.7% among films, against a bar of 2% and 22% for predicting no change", "least_change_taken_as_resolved": "4%"}, "mean coordination number": {"bar": "missed, with an error in a change of 13% (15% among films), against a bar of 10% and 69% for predicting no change", "least_change_taken_as_resolved": "17%"}}, "failed": {"Tauc gap, between like materials": "an error in a change of 29%, against a bar of 9% and 24% for predicting no change"}}, "atoms_in_the_cell": {"Ge": 36, "S": 36, "Te": 28}, "density_g_per_cm3": 4.142, "youngs_modulus_gpa": 24.379, "mean_coordination": 2.7, "mean_bond_length_angstrom": 2.425, "formation_energy_ev_per_atom": -0.13, "static_dielectric_constant": 12.607, "refractive_index": 3.022, "tauc_gap_ev": 1.1, "bulk_modulus_gpa": 17.765, "shear_modulus_gpa": 9.588, "electronic_dielectric_constant": 8.39, "hse06_gap_between_levels_at_gamma_ev": 1.036, "failures": [], "structure_from_the_learned_potential": {"cubic_cell_side_angstrom": 14.3, "positions_angstrom": {"Ge": [[3.443, 3.525, 10.163], [1.959, 1.006, 3.13], [8.744, 9.22, 0.884], [4.567, 4.253, 0.989], [6.682, 9.75, 2.164], [3.397, 4.265, 3.701], [0.877, 5.474, 10.792], [12.014, 9.336, 2.288], [6.455, 5.143, 10.08], [4.273, 13.801, 5.141], [5.211, 8.938, 9.53], [13.28, 5.875, 0.19], [10.728, 12.858, 3.352], [7.472, 1.213, 5.873], [13.634, 2.557, 1.271], [5.679, 9.859, 12.926], [0.238, 12.214, 2.986], [5.329, 1.922, 10.478], [9.924, 12.585, 6.756], [2.058, 11.041, 5.875], [12.548, 5.782, 2.648], [1.107, 5.47, 5.538], [7.314, 4.383, 13.279], [9.019, 12.392, 13.211], [7.373, 12.609, 4.068], [12.566, 8.462, 5.834], [14.037, 14.117, 10.582], [5.92, 2.374, 12.83], [2.978, 8.787, 8.478], [10.397, 6.352, 4.344], [2.143, 6.386, 8.776], [10.809, 2.27, 6.656], [6.194, 12.479, 10.682], [13.257, 13.393, 13.967], [0.968, 10.225, 8.955], [13.096, 3.276, 8.906]], "S": [[6.778, 3.079, 9.182], [2.071, 2.649, 4.619], [0.265, 14.16, 4.044], [3.104, 4.416, 8.13], [3.439, 5.871, 5.182], [6.855, 11.992, 2.018], [5.29, 3.388, 2.936], [2.686, 5.166, 1.756], [0.134, 10.906, 6.981], [0.203, 0.477, 12.689], [3.968, 2.696, 13.829], [3.743, 13.971, 2.957], [1.41, 1.687, 1.1], [5.994, 5.753, 0.172], [0.483, 6.777, 7.371], [13.249, 3.728, 13.726], [4.955, 11.91, 12.443], [13.029, 5.026, 10.322], [4.881, 8.256, 11.633], [6.484, 10.773, 9.194], [0.483, 12.093, 0.77], [10.294, 10.745, 1.414], [5.729, 12.122, 5.447], [2.715, 13.073, 6.556], [7.916, 0.419, 3.798], [1.835, 10.794, 3.66], [4.98, 14.139, 9.704], [8.333, 13.04, 11.029], [8.088, 5.574, 11.528], [12.599, 11.314, 3.77], [4.572, 5.142, 11.255], [1.631, 3.477, 11.446], [3.366, 9.266, 6.315], [10.741, 8.646, 4.213], [9.163, 11.455, 4.884], [13.272, 3.658, 3.154]], "Te": [[8.119, 14.007, 7.894], [0.554, 1.35, 8.69], [1.479, 12.149, 10.654], [8.722, 3.451, 5.712], [11.076, 10.8, 8.25], [9.446, 3.539, 0.158], [8.317, 9.672, 12.639], [7.712, 6.35, 3.737], [6.379, 6.934, 8.181], [11.453, 13.878, 10.46], [11.48, 7.216, 13.147], [6.951, 0.456, 14.168], [12.882, 3.812, 6.35], [6.591, 8.714, 4.524], [9.246, 8.709, 8.072], [11.765, 11.769, 12.461], [0.793, 9.32, 12.369], [4.976, 1.757, 6.175], [13.486, 8.759, 10.175], [9.155, 1.342, 12.766], [11.716, 14.203, 5.771], [4.545, 9.209, 0.837], [10.804, 6.552, 7.113], [9.641, 6.806, 0.948], [11.878, 0.585, 1.271], [1.234, 6.676, 13.159], [10.705, 2.275, 9.272], [0.016, 7.353, 3.855]]}}, "structure_relaxed_by_dft": {"cubic_cell_side_angstrom": 14.331, "positions_angstrom": {"Ge": [[3.538, 3.567, 10.206], [1.992, 0.936, 3.04], [8.666, 9.133, 0.907], [4.63, 4.259, 0.99], [6.646, 9.785, 2.179], [3.383, 4.222, 3.687], [1.036, 5.567, 10.824], [11.884, 9.239, 2.278], [6.529, 5.206, 10.105], [4.271, 13.825, 5.113], [5.228, 9.052, 9.512], [13.405, 5.831, 0.324], [10.787, 12.993, 3.252], [7.424, 1.338, 5.871], [13.713, 2.46, 1.255], [5.684, 9.901, 12.938], [0.208, 12.201, 2.882], [5.418, 1.963, 10.493], [10.059, 12.809, 6.595], [2.029, 11.048, 5.804], [12.382, 5.469, 2.703], [1.037, 5.284, 5.679], [7.412, 4.351, 13.288], [9.174, 12.291, 13.254], [7.403, 12.693, 4.078], [12.519, 8.482, 5.928], [13.933, 14.092, 10.437], [5.989, 2.356, 12.865], [3.023, 8.853, 8.439], [10.364, 6.405, 4.503], [2.227, 6.442, 8.79], [10.52, 2.081, 7.114], [6.263, 12.564, 10.769], [13.165, 13.261, 13.889], [0.99, 10.238, 8.935], [13.176, 3.329, 9.018]], "S": [[6.848, 3.155, 9.174], [2.046, 2.585, 4.545], [0.288, 14.143, 3.96], [3.213, 4.477, 8.165], [3.354, 5.826, 5.159], [6.845, 12.041, 2.032], [5.309, 3.371, 2.945], [2.723, 5.153, 1.726], [0.127, 10.913, 6.973], [14.262, 0.428, 12.567], [4.027, 2.706, 13.857], [3.804, 13.961, 2.91], [1.467, 1.632, 1.006], [6.119, 5.727, 0.203], [0.578, 6.848, 7.375], [13.35, 3.694, 13.78], [4.964, 11.961, 12.485], [13.221, 5.198, 10.305], [4.827, 8.354, 11.597], [6.434, 10.926, 9.178], [0.548, 12.187, 0.677], [10.139, 10.656, 1.529], [5.763, 12.198, 5.484], [2.66, 13.093, 6.475], [7.839, 0.506, 3.803], [1.768, 10.733, 3.596], [5.089, 14.213, 9.709], [8.418, 13.008, 11.061], [8.198, 5.567, 11.545], [12.58, 11.342, 3.616], [4.659, 5.194, 11.309], [1.722, 3.542, 11.492], [3.406, 9.327, 6.268], [10.704, 8.71, 4.351], [9.182, 11.551, 4.887], [13.299, 3.391, 3.212]], "Te": [[8.223, 14.153, 7.842], [0.62, 1.445, 8.728], [1.458, 12.224, 10.569], [8.676, 3.564, 5.84], [11.116, 10.986, 8.142], [9.561, 3.479, 0.109], [8.3, 9.625, 12.661], [7.676, 6.385, 3.969], [6.459, 7.037, 8.204], [11.37, 13.999, 9.807], [11.548, 7.089, 13.224], [6.976, 0.415, 14.188], [12.478, 3.934, 6.591], [6.667, 8.849, 4.575], [9.2, 8.939, 8.099], [11.777, 11.526, 12.582], [0.805, 9.379, 12.424], [4.904, 1.764, 6.192], [13.581, 8.776, 10.233], [9.202, 1.278, 12.786], [11.718, 0.102, 5.447], [4.534, 9.209, 0.796], [10.758, 6.63, 7.274], [9.777, 6.804, 1.071], [11.912, 0.516, 1.2], [1.355, 6.733, 13.172], [11.043, 2.379, 10.221], [14.078, 7.098, 4.028]]}}, "run_times": ["melt and quench on a learned NEP in LAMMPS, and an anneal on PET-MAD-S 1.6, 6 runs (100 atoms): 1,160 to 1,231 s each on 4 vCPUs (AMD EPYC).", "r²SCAN+rVV10 relaxation in VASP, 6 runs (100 atoms): 561 to 2,562 s each on 16 vCPUs (AMD EPYC).", "r²SCAN response to a field in VASP, 4 runs (100 atoms): 1,311 to 2,131 s each on 16 vCPUs (AMD EPYC, Intel Xeon).", "r²SCAN+rVV10 force constants in VASP, 4 runs (100 atoms): 567 to 896 s each on 16 vCPUs (AMD EPYC, Intel Xeon).", "r²SCAN+rVV10 elastic constants in VASP, 6 runs (100 atoms): 937 to 2,068 s each on 16 vCPUs (AMD EPYC).", "HSE06 levels in VASP, 4 runs (100 atoms): 150 to 265 s each on 16 vCPUs (AMD EPYC, Intel Xeon).", "r²SCAN optical spectrum in VASP, 4 runs (100 atoms): 489 to 1,478 s each on 16 vCPUs (AMD EPYC)."]}